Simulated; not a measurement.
{"material": "WS₂ on ZrSe₃", "family": "stacked monolayers of unlike semiconductors", "design": {"first": "ZrSe3", "second": "WS2"}, "what": "The band offsets of one monolayer on another. The barrier for an electron is the second sheet's conduction edge less the first's, and for a hole the first's valence edge less the second's. Where a sheet's two faces are of different elements, the one named last faces the other sheet. A polar sheet's free structure may be given either way up. No sheet's stability was tested. Structures are Cartesian, in Å.", "method": "Each free sheet is relaxed in r²SCAN+rVV10 within its structure type, after a rough relaxation in PBEsol. Its band edges against the vacuum are HSE06's, with r²SCAN's shift by spin–orbit coupling. A slightly strained common cell, relaxed in r²SCAN+rVV10, adds the dipole that joining makes. It stands for a twisted or incommensurate stack, on which the spacing and binding depend. The sheets' mixing of states and screening of each other are left out, as are excitons, and an alloy is one ordered cell. All is in VASP, without spin polarisation.", "check_against_measurements": {"summary": "No barrier for electrons was scored against a measurement in this family. Five between dichalcogenides of Mo, W or Pt were missed by 0.07 eV on average (Baranowski 2017, Li 2021, Catanzaro 2023, Zhao 2024, Zhang 2025). The one that was found for another sheet, from MoS₂ into BN, is converted from two measurements for holes that disagree (Xing 2020, Huberich 2026), and the calculation is 1.3 eV under their mean. The barrier for holes failed its check, mostly through doubtful measurements that it missed by up to 2.8 eV, as from WSe₂ into SnS₂ (Zribi 2019). It was 0.4 to 0.5 eV too small into BN from three dichalcogenides (Ulstrup 2019, Sushko 2020, Magorrian 2022), and 0.4 too large from MoSe₂ into PbI₂ (Xiao 2020). From WS₂ into GaS it is 0.97 eV, against 0.58 for stoichiometric GaS and 0.92 for a sulphur-poor film (Lu 2021). The least change below is a guess from those misses. No binding energy was checked.", "properties": {"barrier for electrons": {"bar": "unchecked", "least_change_taken_as_resolved": "0.6 eV"}}, "failed": {"barrier for holes": "an error in a change of 1.12 eV, against a bar of 0.35 and 1.07 for predicting no change, mostly through three doubtful measurements among nine"}}, "caution": "Some of these results are doubtful; see the notes after them.", "first": {"name": "ZrSe3", "formula": "ZrSe3", "structure_type": "chains of trigonal prisms, like ZrSe₃", "edges_against_the_facing_vacuum_eV": {"r2SCAN": {"valence": -5.631, "conduction": -4.781}, "HSE06": {"valence": -5.872, "conduction": -4.564}, "HSE06_with_spin_orbit_shift": {"valence": -5.779, "conduction": -4.558}}, "edges_in_this_cell's_zone": ["Γ", "0.58 Å⁻¹ from Γ"], "gap_eV": 1.222, "least_direct_gap_eV": 1.316, "vacuum_rise_from_far_to_facing_side_eV": 0.0, "before_relaxing": {"symbols": ["Zr", "Se", "Se", "Se", "Zr", "Se", "Se", "Se"], "cell": [[3.77, 0.0, 0.0], [0.0, 5.41, 0.0], [0.0, 0.0, 20.20238]], "positions": [[2.8275, 0.740069, 8.630233], [0.9425, 1.890623, 7.0], [2.8275, 3.430398, 9.604625], [0.9425, 4.950692, 7.056215], [0.9425, 3.436459, 11.572147], [0.9425, 0.74613, 10.597755], [2.8275, 2.285904, 13.20238], [2.8275, 4.635835, 13.146165]]}, "relaxed": {"symbols": ["Zr", "Se", "Se", "Se", "Zr", "Se", "Se", "Se"], "cell": [[3.763781, 0.0, 0.0], [0.0, 5.453173, 0.0], [0.0, 0.0, 20.240007]], "positions": [[2.822836, 0.739144, 8.64573], [0.940945, 1.901928, 7.0], [2.822836, 3.465939, 9.609542], [0.940945, 5.005818, 7.026639], [0.940945, 3.470714, 11.594277], [0.940945, 0.743919, 10.630465], [2.822836, 2.307929, 13.240007], [2.822836, 4.657212, 13.213368]]}}, "second": {"name": "WS2", "formula": "WS2", "structure_type": "trigonal prisms, like MoS₂", "edges_against_the_facing_vacuum_eV": {"r2SCAN": {"valence": -5.894, "conduction": -3.929}, "HSE06": {"valence": -6.093, "conduction": -3.777}, "HSE06_with_spin_orbit_shift": {"valence": -5.878, "conduction": -3.834}}, "edges_in_this_cell's_zone": ["K", "K"], "gap_eV": 2.044, "least_direct_gap_eV": 2.044, "vacuum_rise_from_far_to_facing_side_eV": -0.0, "before_relaxing": {"symbols": ["S", "W", "S"], "cell": [[3.1702, 0.0, 0.0], [-1.5851, 2.745474, 0.0], [0.0, 0.0, 17.166287]], "positions": [[0.0, 1.830316, 7.0], [0.0, 0.0, 8.583144], [0.0, 1.830316, 10.166287]]}, "relaxed": {"symbols": ["S", "W", "S"], "cell": [[3.173337, 0.0, 0.0], [-1.586668, 2.74819, 0.0], [0.0, 0.0, 17.126216]], "positions": [[-0.0, 1.832127, 7.0], [-0.0, 0.0, 8.563108], [-0.0, 1.832127, 10.126216]]}}, "alignment": "type I, with both carriers lowest in ZrSe₃", "barriers_from_first_into_second_eV": {"electron": 0.795, "hole": 0.028}, "stack": {"principal_strains": [[0.0143, -0.0042], [0.0043, -0.0137]], "spacing_A": 3.465, "rigid_binding_meV_per_A2": 17.14, "rise_of_second_sheet_by_the_dipole_eV": 0.071, "before_relaxing": {"symbols": ["Zr", "Se", "Se", "Se", "Zr", "Se", "Se", "Se", "Zr", "Se", "Se", "Se", "Zr", "Se", "Se", "Se", "Zr", "Se", "Se", "Se", "Zr", "Se", "Se", "Se", "Zr", "Se", "Se", "Se", "Zr", "Se", "Se", "Se", "Zr", "Se", "Se", "Se", "Zr", "Se", "Se", "Se", "S", "W", "S", "S", "W", "S", "S", "W", "S", "S", "W", "S", "S", "W", "S", "S", "W", "S", "S", "W", "S", "S", "W", "S", "S", "W", "S", "S", "W", "S", "S", "W", "S", "S", "W", "S"], "cell": [[9.40829, 0.0, 0.0], [3.260544, 11.017328, 0.0], [0.0, 0.0, 26.705223]], "positions": [[6.717727, 7.665664, 8.64573], [7.594005, 5.624237, 7.0], [5.124668, 5.46203, 9.609542], [5.780637, 3.115858, 7.026639], [6.677482, 4.356438, 11.594277], [8.270542, 6.560072, 10.630465], [5.801205, 6.397865, 13.240007], [4.428697, 4.499313, 13.213368], [3.531852, 3.258733, 8.64573], [4.408129, 1.217306, 7.0], [1.938792, 1.055098, 9.609542], [5.855306, 9.726254, 7.026639], [6.75215, 10.966834, 11.594277], [5.084666, 2.153141, 10.630465], [2.615329, 1.990933, 13.240007], [1.242821, 0.092382, 13.213368], [3.60652, 9.869129, 8.64573], [4.482797, 7.827703, 7.0], [11.421751, 7.665495, 9.609542], [2.66943, 5.319323, 7.026639], [3.566275, 6.559903, 11.594277], [5.159334, 8.763537, 10.630465], [2.689998, 8.60133, 13.240007], [10.72578, 6.702779, 13.213368], [9.828935, 5.462198, 8.64573], [1.296922, 3.420772, 7.0], [8.235875, 3.258564, 9.609542], [8.891844, 0.912392, 7.026639], [9.788689, 2.152972, 11.594277], [1.973459, 4.356606, 10.630465], [8.912412, 4.194399, 13.240007], [7.539904, 2.295848, 13.213368], [6.643059, 1.055267, 8.64573], [10.779881, 10.031169, 7.0], [8.310543, 9.868961, 9.609542], [8.966513, 7.522789, 7.026639], [9.863358, 8.763369, 11.594277], [11.456417, 10.967003, 10.630465], [8.987081, 10.804796, 13.240007], [7.614573, 8.906244, 13.213368], [6.665159, 7.514885, 19.705223], [5.107481, 8.432996, 18.142115], [6.665159, 7.514885, 16.579007], [9.801256, 7.514885, 19.705223], [8.243578, 8.432996, 18.142115], [9.801256, 7.514885, 16.579007], [3.529062, 7.514885, 19.705223], [11.379674, 8.432996, 18.142115], [3.529062, 7.514885, 16.579007], [5.065999, 4.760553, 19.705223], [3.50832, 5.678664, 18.142115], [5.065999, 4.760553, 16.579007], [8.202096, 4.760553, 19.705223], [6.644417, 5.678664, 18.142115], [8.202096, 4.760553, 16.579007], [1.929902, 4.760553, 19.705223], [9.780514, 5.678664, 18.142115], [1.929902, 4.760553, 16.579007], [3.466838, 2.006221, 19.705223], [1.90916, 2.924332, 18.142115], [3.466838, 2.006221, 16.579007], [6.602935, 2.006221, 19.705223], [5.045257, 2.924332, 18.142115], [6.602935, 2.006221, 16.579007], [9.739032, 2.006221, 19.705223], [8.181354, 2.924332, 18.142115], [9.739032, 2.006221, 16.579007], [5.128222, 10.269217, 19.705223], [0.31, 0.17, 18.142115], [5.128222, 10.269217, 16.579007], [8.264319, 10.269217, 19.705223], [3.446097, 0.17, 18.142115], [8.264319, 10.269217, 16.579007], [11.400416, 10.269217, 19.705223], [6.582194, 0.17, 18.142115], [11.400416, 10.269217, 16.579007]]}, "relaxed": {"symbols": ["Zr", "Se", "Se", "Se", "Zr", "Se", "Se", "Se", "Zr", "Se", "Se", "Se", "Zr", "Se", "Se", "Se", "Zr", "Se", "Se", "Se", "Zr", "Se", "Se", "Se", "Zr", "Se", "Se", "Se", "Zr", "Se", "Se", "Se", "Zr", "Se", "Se", "Se", "Zr", "Se", "Se", "Se", "S", "W", "S", "S", "W", "S", "S", "W", "S", "S", "W", "S", "S", "W", "S", "S", "W", "S", "S", "W", "S", "S", "W", "S", "S", "W", "S", "S", "W", "S", "S", "W", "S", "S", "W", "S"], "cell": [[9.40829, 0.0, 0.0], [3.260544, 11.017328, 0.0], [0.0, 0.0, 26.815152]], "positions": [[6.718069, 7.665331, 8.635135], [7.594415, 5.619091, 7.00002], [5.125208, 5.461732, 9.612285], [5.77867, 3.119496, 7.026803], [6.677737, 4.35623, 11.590253], [8.270695, 6.559295, 10.61312], [5.799525, 6.399574, 13.229429], [4.426029, 4.492948, 13.191142], [3.532228, 3.258447, 8.634878], [4.408529, 1.212064, 7.000022], [1.93994, 1.053982, 9.611701], [5.853344, 9.729834, 7.026782], [6.750936, 10.967058, 11.590913], [5.084572, 2.152273, 10.612923], [2.609887, 1.99903, 13.216319], [1.238794, 0.091116, 13.196518], [3.607017, 9.868918, 8.635023], [4.483191, 7.822436, 7.000067], [11.421828, 7.665182, 9.612835], [2.667509, 5.322976, 7.026751], [3.565512, 6.559752, 11.590308], [5.159251, 8.762856, 10.613282], [2.687351, 8.608872, 13.223678], [10.73226, 6.69507, 13.199282], [9.82913, 5.461724, 8.634893], [1.297316, 3.415536, 7.000072], [8.235223, 3.258407, 9.611556], [8.889887, 0.916002, 7.02683], [9.788145, 2.152935, 11.587045], [1.973467, 4.356126, 10.612151], [8.920455, 4.198218, 13.21508], [7.545786, 2.292443, 13.196556], [6.643484, 1.05501, 8.634911], [10.780249, 10.025909, 7.0], [8.310413, 9.868434, 9.612906], [8.964562, 7.52649, 7.026799], [9.863441, 8.763205, 11.591089], [11.45616, 10.965833, 10.612386], [8.990143, 10.812753, 13.218861], [7.618217, 8.904796, 13.206628], [6.665048, 7.51547, 19.815152], [5.105328, 8.435391, 18.242798], [6.668351, 7.514337, 16.677837], [9.803426, 7.512665, 19.810066], [8.240225, 8.43616, 18.247331], [9.797915, 7.5159, 16.672258], [3.530338, 7.514529, 19.809388], [11.377537, 8.436159, 18.238331], [3.532837, 7.510591, 16.671002], [5.066521, 4.760018, 19.814447], [3.505662, 5.681023, 18.242546], [5.070661, 4.759784, 16.681406], [8.204746, 4.758434, 19.811713], [6.642226, 5.683867, 18.248346], [8.197687, 4.761508, 16.67626], [1.929933, 4.760456, 19.809644], [9.778201, 5.681013, 18.238706], [1.933146, 4.758815, 16.667275], [3.465232, 2.005886, 19.813605], [1.90649, 2.927826, 18.240832], [3.47149, 2.002949, 16.679696], [6.607052, 2.005393, 19.812429], [5.043398, 2.927065, 18.247568], [6.599971, 2.004404, 16.676783], [9.739638, 2.005267, 19.808338], [8.178322, 2.927117, 18.24054], [9.740456, 2.005518, 16.666919], [5.127054, 10.267179, 19.811895], [0.308185, 0.172854, 18.238862], [5.13219, 10.2647, 16.674172], [8.266652, 10.269312, 19.814776], [3.442622, 0.171899, 18.247049], [8.263411, 10.26709, 16.682407], [11.40324, 10.267241, 19.808894], [6.580238, 0.173193, 18.243917], [11.399873, 10.269543, 16.668184]]}}, "notes_on_the_results": {"warnings": ["One barrier is too near zero for this method to settle the type of alignment."]}, "run_times": ["r²SCAN+rVV10 relaxation of a free sheet in VASP, on 9×6 k-points (8 atoms): 1,345 s on 16 vCPUs (Intel Xeon).", "r²SCAN and HSE06 bands of a free sheet in VASP, on 12×10 k-points (8 atoms): 1,225 s on 60 vCPUs (Intel Xeon).", "r²SCAN bands of a free sheet with spin–orbit coupling in VASP, on 12×10 k-points (8 atoms): 183 s on 60 vCPUs (Intel Xeon).", "r²SCAN+rVV10 relaxation of a free sheet in VASP, on 10×10 k-points (3 atoms): 177 s on 16 vCPUs (AMD EPYC).", "r²SCAN and HSE06 bands of a free sheet in VASP, on 18×18 k-points (3 atoms): 328 s on 16 vCPUs (AMD EPYC).", "r²SCAN bands of a free sheet with spin–orbit coupling in VASP, on 36×36 k-points (3 atoms): 400 s on 16 vCPUs (AMD EPYC).", "r²SCAN+rVV10 search for the stack's spacing in VASP, on 3×2 k-points (76 atoms): 947 s on 60 vCPUs (Intel Xeon).", "r²SCAN+rVV10 relaxation of the stack in VASP, on 3×2 k-points (76 atoms): 696 s on 60 vCPUs (Intel Xeon).", "r²SCAN+rVV10 energy and dipole of the stack in VASP, on 3×2 k-points (76 atoms): 355 s on 60 vCPUs (AMD EPYC).", "r²SCAN+rVV10 energy and dipole of the stack's lower sheet in VASP, on 3×2 k-points (40 atoms): 316 s on 60 vCPUs (AMD EPYC).", "r²SCAN+rVV10 energy and dipole of the stack's upper sheet in VASP, on 3×2 k-points (36 atoms): 350 s on 60 vCPUs (AMD EPYC)."]}